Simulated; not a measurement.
{"formula": "C5H8O7P2S2", "space_group": "C2/c", "property": "band gap", "method": {"name": "HSE06, without phonons or spin–orbit coupling, but for the values that name the coupling", "program": "dft", "known_error": "In our tests on crystals of molecules or rare-gas atoms, HSE06's gap was 2 to 4.6 eV narrower than our G₀W₀'s and 3.8 narrower than one measured band gap, though 0.3 above one edge of absorption."}, "notes": ["HSE06's band edges were sought on its k-mesh, at points where the ground state's bands lie at or near their edges, and where its own levels pointed to a narrower gap. So a place that symmetry doesn't fix is usually taken from those bands, and is only rough.", "Coordinates of k are in the reciprocal axes of the conventional cell."], "structure": {"cell": {"a": 14.963, "b": 8.085, "c": 8.348, "beta": 99.57}, "sites": [["C", "4e", 0, 0.1814, 0.25], ["C", "8f", 0.0376, 0.1337, 0.8073], ["C", "8f", 0.0826, 0.2853, 0.8856], ["H", "8f", 0.034, 0.3866, 0.8827], ["H", "8f", 0.1104, 0.2625, 1.0132], ["H", "8f", 0.1716, 0.4227, 0.5285], ["H", "8f", 0.2399, 0.3513, 0.274], ["P", "8f", 0.1756, 0.3612, 0.7958], ["O", "4e", 0, 0.3313, 0.25], ["O", "8f", 0.1351, 0.3832, 0.6136], ["O", "8f", 0.2118, 0.482, 0.3822], ["O", "8f", 0.2473, 0.2695, 0.184], ["S", "8f", 0.083, 0.0578, 0.3712]], "relaxed_in": "r²SCAN+rVV10", "starting_structure": "a measured one from the Crystallography Open Database"}, "values": {"band_gap_eV": 4.21, "gap_type": "indirect", "valence_top_at": "Γ", "conduction_bottom_at": "zone-boundary point k = (0.5, 0.5, 0)", "least_direct_gap_eV": 4.27, "least_direct_gap_at": "near k = (0, 0.25, 0)", "band_gap_with_spin_orbit_eV": 4.21}, "ground_state": {"method": "r²SCAN+rVV10", "program": "dft", "energy_above_hull_meV_per_atom": 113, "band_gap_eV": 3.39, "magnetic_order": "none"}, "notes_on_the_results": {"notes": ["Spin–orbit coupling doesn't change the gap in r²SCAN on this structure, and so is taken not to change HSE06's."]}, "run_times": {"this_property": ["HSE06 single point with band energies (48 atoms, 15 k-points, bands at 6 k-points): 19 s on 16 vCPUs (AMD EPYC).", "r²SCAN single point, 2 runs (48 atoms): 11 s (90 k-points) and 12 s (3×3×3 k-mesh) on 16 vCPUs.", "r²SCAN single point with band energies, 2 runs (48 atoms, 3×3×3 k-mesh): 11 s (bands at 36 k-points) and 36 s (bands at 65 k-points) on 16 vCPUs.", "r²SCAN+SOC single point with band energies (48 atoms, 3×3×3 k-mesh, with a search for the band edges over many further k-points): 22 s on 16 vCPUs (AMD EPYC).", "Together these used 30 vCPU-minutes.", "Of these, the runs added for a study of the band edges with spin–orbit coupling (methods run: r²SCAN, r²SCAN+SOC) used 25 vCPU-minutes.", "A calculation may also rest on runs that weren't added for it."]}}